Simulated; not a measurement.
{"formula": "Ba2AgZnSn2", "space_group": "P-6m2", "property": "Bader charges", "method": {"name": "r²SCAN, with Bader's analysis of the density", "program": "our DFT code", "known_error": "In our tests on over 100 crystals, our DFT code's and VASP's mean charges of an element differed by 0.01 e in the median, and by about 0.3 e at most, in perchlorates, where our DFT code's match a calculation with all the electrons."}, "notes": ["Sites are numbered by element in the order of the structure's list, and are given only where an element's atoms differ by 0.05 e or more.", "A Bader charge is not an oxidation state: in a salt it's usually smaller, and in an alloy it also counts how the atoms share the space.", "Our own script averages the atoms' charges, and gives any maximum of the density on a bond between two like atoms of a non-metal or metalloid to those atoms.", "Electrons between the atoms, as in an electride, count as an atom's unless the density has a maximum there.", "The values leave out spin–orbit coupling."], "structure": {"cell": {"a": 4.727, "c": 10.074}, "sites": [["Ba", "2g", 0, 0, 0.2466], ["Ag", "1c", "1/3", "2/3", 0], ["Zn", "1f", "2/3", "1/3", 0.5], ["Sn", "1d", "1/3", "2/3", 0.5], ["Sn", "1e", "2/3", "1/3", 0]], "relaxed_in": "r²SCAN", "starting_structure": "a calculated one from the Open Quantum Materials Database"}, "values": {"mean_charges_e": {"Ba": 1.3, "Ag": -0.62, "Zn": -0.22, "Sn": -0.88}, "charges_of_unlike_sites_e": {"Sn1": -1.02, "Sn2": -0.74}, "mean_basin_volumes_Å3": {"Ba": 30.3, "Ag": 29.2, "Zn": 25.2, "Sn": 40.0}}, "ground_state": {"method": "r²SCAN", "program": "our DFT code", "energy_above_hull_meV_per_atom": 24, "magnetic_order": "none"}, "run_times": {"this_property": ["Our DFT code, r²SCAN single point with Bader charges (6 atoms, 605 k-points): 23 s on 4 vCPUs (AMD EPYC)."]}}